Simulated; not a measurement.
{"formula": "PbZrO3", "space_group": "Pbam", "property": "core-level shift in X-ray photoemission", "of": {"line": "Pb 4f", "reference": "lead, in space group 225"}, "method": {"name": "r²SCAN without spin–orbit coupling, with a core electron taken out of one atom in a supercell of 80 atoms, and the valence electrons relaxed (ΔSCF). Our own script subtracts the reference crystal's result", "program": "VASP 6.6.1, with our DFT code and pydefect 0.10.1 for a charged supercell's images", "known_error": "In our tests on 16 lines of oxides with a gap, 11 shifts were 0.4 to 1.5 eV above the measured ones, by 1.1 on average, and the others, which were Ti's and those of the narrow-gap Bi₂O₂Se, were up to 0.8 below them."}, "notes": ["The hole leaves the supercell charged. The screening part includes a correction of +0.34 eV for its periodic images, with the electrons' permittivity of 5.5 to 5.8 that our DFT code gives in r²SCAN.", "Counted from the valence band's top, as the known error's measurements of such crystals are too, a shift tells as much of that top as of the atom's charge. Counted from the Fermi level, as most spectra are, the line would lie higher by up to that top's real distance from the conduction band. The top is r²SCAN's, whose error differs between kinds of state, so a small shift between two crystals with unlike tops may be the functional's.", "The sites of Pb are numbered as the structure lists them, and a value without a site is the mean over its atoms.", "A positive shift is a higher binding energy than the reference's. The initial-state part is from the level's depth in the ground state, and the screening part is positive where the hole is screened less well than in the reference. Satellites, vibrations and surfaces are left out.", "The level's depth is from the crystal's own cell, and the screening part from two runs of the supercell with the same settings, with the hole and without. There the hole's atom is a species of its own, and the others may have softer PAW files.", "The reference was calculated at its measured structure.", "The remaining notes are on the crystal's structure and ground state.", "The gap in r²SCAN is typically 20 to 30% too narrow, by our tests.", "With spin–orbit coupling a gap in r²SCAN is usually too narrow, so it needn't be nearer the real one than the gap without."], "caution": "The crystal's structure or ground state is in some doubt; see the notes after the results.", "values": {"binding_energy_from_the_valence_band_top_eV": 136.58, "binding_energy_shift_eV": -0.32, "initial_state_part_eV": -1.86, "screening_part_eV": 1.54, "binding_energy_from_the_valence_band_top_by_site_eV": {"Pb1": 136.57, "Pb2": 136.58}, "binding_energy_shift_by_site_eV": {"Pb1": -0.33, "Pb2": -0.32}, "initial_state_part_by_site_eV": {"Pb1": -1.86, "Pb2": -1.85}, "screening_part_by_site_eV": {"Pb1": 1.53, "Pb2": 1.54}, "counted_from": "the valence band's top", "reference_counted_from": "the Fermi level"}, "structure": {"cell": {"a": 5.917, "b": 11.825, "c": 8.221}, "sites": [["Pb", "4g", 0.2027, 0.1302, 0], ["Pb", "4h", 0.1936, 0.1243, 0.5], ["Zr", "8i", 0.2397, 0.3762, 0.2504], ["O", "4e", 0, 0, 0.2964], ["O", "4f", 0, 0.5, 0.269], ["O", "4g", 0.1987, 0.9031, 0], ["O", "4h", 0.2233, 0.8444, 0.5], ["O", "8i", 0.0328, 0.2383, 0.2205]], "relaxed_in": "r²SCAN", "starting_structure": "a measured one from the Crystallography Open Database"}, "ground_state": {"method": "r²SCAN", "program": "our DFT code", "energy_above_hull_meV_per_atom": 34, "magnetic_order": "none"}, "notes_on_the_results": {"notes": ["The remaining notes are on the crystal's structure and ground state.", "The ground state's band edges weren't searched for again with spin–orbit coupling, so its gap with that may be too wide."]}, "run_times": {"this_property": ["Our DFT code, r²SCAN DFPT permittivity and Born charges with their ground state (40 atoms, 16 k-points, 16-point k-mesh for the density and further k-points of its own for the field's response): 35 s on 16 vCPUs (AMD EPYC).", "pydefect, image-charge correction: 2 s on 4 vCPUs (AMD EPYC).", "Its runs, timed or not, include those on its reference."]}}